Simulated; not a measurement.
{"material": "amorphous Si₅₀Mg₄₀Li₁₀ oxide", "family": "silicate glasses and oxynitrides", "design": {"base": "Si", "second": "Li", "second_percent": 10, "third": "Mg", "third_percent": 40, "fourth": null, "fourth_percent": 0, "nitrogen": 0}, "nominal_atomic_percent": {"Li": 4.08, "Mg": 16.33, "O": 59.18, "Si": 20.41}, "method": "One cell of this glass, which learned potentials quenched from the melt and DFT then relaxed. One cell's values scatter about the glass's. Springs kept the hot anions from pairing. So fast a quench leaves more disorder than a real glass has, and the composition may really crystallise or unmix. VASP then calculated the cells in r²SCAN+rVV10 at one k-point, without spin. A cell counts as relaxed if no force is over 0.15 eV/Å. A learned potential proposes how the ions follow a strain or a field, and directions in which it slides are pinned. That can leave one cell's modulus a fifth too high. The moduli are Voigt's averages, an upper bound. Neighbours are counted within 1.32 times the cation's usual distance to its three nearest anions, and their means are over the cations. The mean bond length averages each kind of bond's median. The formation energy is from the elements' crystals and molecules, whose runs had their own cutoff and k-meshes, with no correction. The electrons' responses are plain r²SCAN's. The spectrum is of independent electrons on a finer mesh, with the empty bands raised by HSE06's shift. Tauc's line is fitted where α is 30,000 to 200,000 per cm, and no gap is given where it ends well below the cells' lowest transitions. The index is at 633 nm, from ε∞ in a finite field, with that spectrum's dispersion.", "check_against_measurements": {"summary": "Against measurements on dense films and bulk glasses of oxides and oxynitrides, this method's mean error, and its root-mean-square error in a change, were: density 1% low and 5% (45 cases); Young's modulus 18% low and 21% (29 cases); index 1% high and 3% (34 cases); dielectric constant κ 3% low and 37% (76 cases); Tauc gap 13% low and 23% (31 cases, and 1 with no value). Over amorphous materials of all sorts, they were 1% high and 2% for 50 bond lengths, and 1% high and 13% for 53 coordination numbers. No formation energy or thermal conductivity was compared.", "properties": {"density": {"bar": "met", "least_change_taken_as_resolved": "12%"}, "Young's modulus": {"bar": "missed, with an error in a change of 21% (23% among films), against a bar of 11% and 64% for predicting no change", "least_change_taken_as_resolved": "26%"}, "refractive index": {"bar": "missed, with an error in a change of 4.1% among films, against a bar of 3.5% and 19% for predicting no change", "least_change_taken_as_resolved": "7%"}, "dielectric constant κ": {"bar": "missed, with an error in a change of 37% (45% among films), against a bar of 15% and 90% for predicting no change", "least_change_taken_as_resolved": "45%"}, "Tauc gap": {"bar": "missed, with an error in a change of 23%, against a bar of 9% and 39% for predicting no change", "least_change_taken_as_resolved": "26%"}, "mean bond length": {"bar": "missed, with an error in a change of 2.7% among films, against a bar of 2% and 22% for predicting no change", "least_change_taken_as_resolved": "4%"}, "mean coordination number": {"bar": "missed, with an error in a change of 13% (15% among films), against a bar of 10% and 69% for predicting no change", "least_change_taken_as_resolved": "17%"}}}, "atoms_in_the_cell": {"Li": 4, "Mg": 16, "O": 58, "Si": 20}, "density_g_per_cm3": 2.587, "youngs_modulus_gpa": 83.906, "mean_coordination": 4.225, "mean_bond_length_angstrom": 1.832, "formation_energy_ev_per_atom": -2.944, "static_dielectric_constant": 7.221, "refractive_index": 1.56, "tauc_gap_ev": 5.895, "bulk_modulus_gpa": 63.482, "shear_modulus_gpa": 32.783, "electronic_dielectric_constant": 2.402, "hse06_gap_between_levels_at_gamma_ev": 5.592, "failures": [], "structure_from_the_learned_potential": {"cubic_cell_side_angstrom": 10.732, "positions_angstrom": {"Li": [[8.752, 6.643, 9.575], [10.179, 1.284, 5.257], [4.218, 1.802, 2.067], [10.105, 9.816, 6.932]], "Mg": [[10.283, 6.553, 4.224], [0.796, 4.147, 6.107], [2.612, 6.548, 4.828], [4.203, 2.191, 6.876], [3.879, 1.042, 10.265], [10.074, 2.3, 0.82], [10.413, 4.257, 9.299], [7.24, 1.442, 0.409], [5.164, 8.023, 7.161], [7.968, 7.333, 2.665], [2.541, 5.888, 1.932], [0.641, 7.5, 10.225], [9.093, 0.925, 8.86], [7.853, 4.077, 10.05], [9.398, 10.681, 2.55], [3.125, 9.223, 0.828]], "O": [[4.95, 5.372, 7.442], [8.568, 9.028, 1.902], [1.654, 4.94, 3.573], [2.078, 1.216, 9.285], [0.246, 2.969, 4.653], [1.585, 9.333, 10.301], [4.567, 1.131, 8.388], [4.914, 5.208, 10.257], [7.067, 1.159, 9.102], [3.715, 6.804, 3.264], [6.224, 6.825, 2.201], [4.719, 9.902, 10.568], [2.624, 9.799, 8.031], [6.242, 0.808, 6.509], [6.919, 4.22, 6.216], [10.71, 3.796, 2.005], [8.509, 1.744, 2.093], [7.657, 0.63, 4.228], [0.857, 6.162, 0.964], [6.769, 6.936, 6.669], [7.243, 9.278, 5.825], [2.993, 0.467, 1.205], [8.679, 10.728, 10.683], [1.016, 7.942, 7.215], [1.68, 9.945, 5.667], [0.012, 10.587, 8.467], [9.212, 2.67, 9.822], [4.672, 3.049, 5.321], [7.09, 8.574, 10.449], [9.215, 7.911, 7.038], [7.494, 5.292, 8.592], [10.555, 6.181, 8.681], [2.499, 5.203, 6.323], [10.288, 10.207, 4.247], [3.306, 7.213, 0.487], [8.477, 7.317, 4.571], [0.644, 3.134, 7.77], [2.902, 6.043, 8.851], [3.483, 7.999, 6.224], [8.867, 0.526, 6.646], [9.472, 6.064, 2.565], [1.257, 3.535, 10.227], [5.588, 5.343, 4.335], [6.016, 1.199, 2.11], [1.905, 10.086, 3.06], [6.59, 3.457, 0.541], [3.17, 3.438, 8.14], [4.968, 7.6, 9.188], [2.012, 2.228, 2.866], [9.579, 8.15, 10.319], [10.511, 5.823, 6.034], [0.251, 0.761, 1.581], [5.962, 9.597, 8.246], [4.509, 4.739, 1.985], [9.329, 5.108, 0.098], [6.908, 3.11, 3.836], [4.115, 2.742, 0.357], [1.039, 7.838, 4.248]], "Si": [[6.596, 5.369, 7.294], [0.977, 9.464, 4.254], [5.711, 8.963, 9.775], [5.096, 6.018, 2.932], [6.012, 0.533, 8.116], [10.263, 5.331, 1.393], [8.562, 9.156, 0.278], [10.523, 6.878, 7.245], [4.008, 6.5, 9.978], [1.458, 10.386, 9.074], [5.961, 3.874, 4.904], [7.186, 1.724, 3.054], [3.362, 5.032, 7.646], [5.066, 3.974, 0.604], [1.755, 2.806, 8.916], [0.991, 3.471, 3.316], [7.979, 7.841, 5.959], [1.739, 0.746, 2.154], [7.576, 0.164, 5.777], [2.255, 8.892, 6.758]]}}, "structure_relaxed_by_dft": {"cubic_cell_side_angstrom": 10.696, "positions_angstrom": {"Li": [[8.713, 6.635, 9.535], [10.145, 1.244, 5.234], [4.234, 1.804, 2.076], [10.059, 9.718, 6.965]], "Mg": [[10.243, 6.533, 4.205], [0.745, 4.111, 6.111], [2.603, 6.502, 4.845], [4.136, 2.267, 6.849], [3.911, 1.05, 10.226], [10.142, 2.331, 0.746], [10.308, 4.221, 9.236], [7.288, 1.475, 0.364], [5.161, 8.098, 7.085], [7.949, 7.334, 2.642], [2.546, 5.907, 1.966], [0.691, 7.447, 10.188], [9.039, 0.932, 8.786], [7.791, 4.108, 10.057], [9.408, 10.653, 2.494], [3.165, 9.211, 0.861]], "O": [[4.908, 5.252, 7.457], [8.566, 9.007, 1.86], [1.656, 4.935, 3.585], [2.078, 1.188, 9.289], [0.245, 2.94, 4.649], [1.605, 9.286, 10.307], [4.51, 1.146, 8.315], [4.916, 5.222, 10.237], [7.006, 1.214, 9.049], [3.719, 6.799, 3.296], [6.208, 6.816, 2.17], [4.751, 9.883, 10.536], [2.61, 9.738, 8.027], [6.216, 0.823, 6.45], [6.906, 4.178, 6.205], [10.672, 3.792, 2.023], [8.523, 1.734, 2.062], [7.646, 0.597, 4.19], [0.889, 6.12, 0.955], [6.681, 6.884, 6.629], [7.154, 9.223, 5.808], [3.035, 0.484, 1.204], [8.639, 10.681, 10.576], [0.945, 7.955, 7.172], [1.717, 9.922, 5.635], [0.014, 10.558, 8.46], [9.101, 2.66, 9.8], [4.647, 3.038, 5.256], [7.105, 8.489, 10.366], [9.12, 7.844, 7.048], [7.475, 5.286, 8.565], [10.54, 6.127, 8.647], [2.445, 5.173, 6.349], [10.275, 10.179, 4.204], [3.335, 7.219, 0.527], [8.441, 7.299, 4.55], [0.601, 3.087, 7.767], [2.87, 6.058, 8.867], [3.452, 7.931, 6.226], [8.829, 0.474, 6.626], [9.45, 6.074, 2.542], [1.11, 3.414, 10.254], [5.623, 5.334, 4.32], [6.023, 1.183, 2.06], [1.928, 10.046, 3.028], [6.557, 3.465, 0.59], [3.097, 3.439, 8.199], [4.954, 7.595, 9.124], [2.018, 2.226, 2.862], [9.604, 8.116, 10.255], [10.445, 5.792, 6.004], [0.287, 0.763, 1.53], [5.96, 9.601, 8.206], [4.476, 4.742, 2.0], [9.302, 5.097, 0.094], [6.915, 3.084, 3.812], [4.069, 2.769, 0.339], [1.048, 7.805, 4.238]], "Si": [[6.545, 5.326, 7.281], [1.0, 9.432, 4.229], [5.726, 8.939, 9.725], [5.093, 6.015, 2.936], [5.969, 0.573, 8.055], [10.242, 5.315, 1.388], [8.564, 9.114, 0.233], [10.457, 6.841, 7.221], [4.014, 6.518, 9.961], [1.455, 10.332, 9.077], [5.963, 3.848, 4.874], [7.193, 1.703, 3.014], [3.309, 5.021, 7.677], [5.036, 3.985, 0.62], [1.698, 2.759, 8.932], [0.995, 3.463, 3.32], [7.905, 7.786, 5.94], [1.764, 0.75, 2.133], [7.536, 0.141, 5.738], [2.236, 8.853, 6.741]]}}, "run_times": ["melt and quench on the learned potential PET-MAD-S 1.6 (with VASP's single points, to correct its pressure), 6 runs (98 atoms): 2,647 to 4,936 s each on 4 vCPUs (Intel Xeon).", "r²SCAN+rVV10 relaxation in VASP, 6 runs (98 atoms): 313 to 808 s each on 16 vCPUs (AMD EPYC).", "r²SCAN response to a field in VASP, 4 runs (98 atoms): 1,033 to 1,738 s each on 16 vCPUs (AMD EPYC).", "r²SCAN+rVV10 force constants in VASP, 4 runs (98 atoms): 424 to 807 s each on 16 vCPUs (AMD EPYC).", "r²SCAN+rVV10 elastic constants in VASP, 5 runs (98 atoms): 650 to 1,011 s each on 16 vCPUs (AMD EPYC).", "HSE06 levels in VASP, 4 runs (98 atoms): 122 to 151 s each on 16 vCPUs (AMD EPYC).", "r²SCAN optical spectrum in VASP, 4 runs (98 atoms): 543 to 679 s each on 16 vCPUs (AMD EPYC, Intel Xeon).", "r²SCAN+rVV10 elastic constants in VASP, with no result: 986 s on 16 vCPUs (AMD EPYC).", "r²SCAN response to a field in VASP (again, by damped steps, as the Born charges had missed their sum rule) (98 atoms): 1,427 s on 16 vCPUs (Intel Xeon)."]}